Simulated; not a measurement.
{"series": "Crystals of M(S2CNMe2)2 (S2CNMe2 is CN(C)C(=S)[S-])", "what_changes": "the metal M, or the crystal's form", "about": "These values are gathered from the members' own records, and the series may have further members that aren't given here. A pair of members is compared in the methods that have both. The methods disagree on it if two put it in opposite orders, each by more than any stated margin, and it's otherwise too close to tell if one is within that margin. Signs are counted likewise. A percentage is null where the mean size is within the margin. Agreement between methods doesn't show that they're right.", "quantities": [{"quantity": "the static energy of sublimation, in kJ/mol", "methods_and_checks": ["Plane-wave PAW DFT in VASP 6.6.1, at 520 eV, without spin–orbit coupling. rev-vdW-DF2 relaxed the crystal, with its cell and in its starting symmetry unless a mode at Γ proved clearly unstable, and the free molecule. r²SCAN-D4, r²SCAN+rVV10 and, in all but the dearest crystals, PBE0-D4 are single points on those structures. The compound is taken to stay this crystal and to evaporate whole: melting, other crystal forms, the loss of a ligand and decomposition weren't calculated, so a value doesn't show that it can be sublimed. In a check against measurements, rev-vdW-DF2 met our marks for enthalpies and temperatures, but missed our mark for changes between like compounds. They're mostly halides, carbonyls, cyclopentadienyls and β-diketonates, with no amide or alkoxide. Some vibrations, single points and gases' shapes were redone after its first scores. On 69 measured crystals the enthalpy's mean error was 13% in rev-vdW-DF2, 13% in r²SCAN-D4, 19% in r²SCAN+rVV10 and 11% in PBE0-D4, with biases of +8%, +3%, +17% and +3%. Part of that is the measurements', as two of one compound differ by 13% on average, in the 39 that have several. In rev-vdW-DF2 the change between 92 like pairs was off by 14 kJ/mol (81% of its mean size), with the right sign in 40 of the 53 changes of 10 kJ/mol or more. On 29, the kelvins at which a measured pressure is reached were off by 8%, 12%, 8% and 12%, in that order of methods, and the pressures by a mean 1.0, 1.6, 1.0 and 1.7 powers of ten. For the 16 metal-organics, hypothetical packings included, log10 of the calculated pressure over the measured one averaged +1.2, +1.9, +0.1 and +2.4, and 9 M(acac)3's entropies of sublimation were 12 to 20% too high, which r²SCAN+rVV10's high enthalpies offset. Hypothetical packings were off by 24% in 25 enthalpies and 15% in 6 temperatures, in rev-vdW-DF2. The worst temperature, ZrBr4's, was off by -44%."], "members": [{"member": "Cu(S2CNMe2)2 in C2/c, COD 2221156", "note": "Free Cu(S2CNMe2)2 has 1 mode under 15 cm⁻¹ in size. Unless it's only a group's turning, such a mode swings too far in the harmonic model, and each may overstate the pressure two to four times.", "rev-vdW-DF2": 155.5, "r²SCAN-D4": 147.2, "r²SCAN+rVV10": 159.5, "PBE0-D4": 151.6}, {"member": "Cd(S2CNMe2)2 in Pccn, COD 2227642", "note": "Its crystal is joined without end, and has no separate molecules. The series' name and static energies go by its monomer. Free Cd(S2CNMe2)2 has 2 modes under 15 cm⁻¹ in size. Unless it's only a group's turning, such a mode swings too far in the harmonic model, and each may overstate the pressure two to four times.", "rev-vdW-DF2": 178.5, "r²SCAN-D4": 172.5, "r²SCAN+rVV10": 188.7, "PBE0-D4": 177.1}, {"member": "Hg(S2CNMe2)2 in C2/c, COD 7204897", "note": "In the gas Hg–S is over 6% from the crystal's length, so the molecule's own bonding changes as it leaves. Free Hg(S2CNMe2)2 has 2 modes under 15 cm⁻¹ in size. Unless it's only a group's turning, such a mode swings too far in the harmonic model, and each may overstate the pressure two to four times.", "rev-vdW-DF2": 161.7, "r²SCAN-D4": 153.3, "r²SCAN+rVV10": 168.8, "PBE0-D4": 156.8}], "agreement": {"margin": 2.0, "all methods": {"on_each_member's_sign": {"agree": 3, "disagree": 0}, "on_each_pair's_order": {"agree": 3, "disagree": 0}}, "r²SCAN-D4 against rev-vdW-DF2": {"on_each_member's_sign": {"agree": 3, "disagree": 0}, "on_each_pair's_order": {"agree": 3, "disagree": 0}, "mean_difference": -7.57, "mean_absolute_difference_as_percent_of_the_mean_size": 4.6, "mean_absolute_difference_in_changes_between_members_as_percent_of_their_mean_size": 10.4}, "r²SCAN+rVV10 against rev-vdW-DF2": {"on_each_member's_sign": {"agree": 3, "disagree": 0}, "on_each_pair's_order": {"agree": 3, "disagree": 0}, "mean_difference": 7.1, "mean_absolute_difference_as_percent_of_the_mean_size": 4.3, "mean_absolute_difference_in_changes_between_members_as_percent_of_their_mean_size": 27.0}, "PBE0-D4 against rev-vdW-DF2": {"on_each_member's_sign": {"agree": 3, "disagree": 0}, "on_each_pair's_order": {"agree": 3, "disagree": 0}, "mean_difference": -3.4, "mean_absolute_difference_as_percent_of_the_mean_size": 2.1, "mean_absolute_difference_in_changes_between_members_as_percent_of_their_mean_size": 15.2}}}, {"quantity": "the temperature at which the crystal's vapour pressure is 133 Pa, in K", "methods_and_checks": ["Plane-wave PAW DFT in VASP 6.6.1, at 520 eV, without spin–orbit coupling. rev-vdW-DF2 relaxed the crystal, with its cell and in its starting symmetry unless a mode at Γ proved clearly unstable, and the free molecule. r²SCAN-D4, r²SCAN+rVV10 and, in all but the dearest crystals, PBE0-D4 are single points on those structures. The compound is taken to stay this crystal and to evaporate whole: melting, other crystal forms, the loss of a ligand and decomposition weren't calculated, so a value doesn't show that it can be sublimed. Every method shares rev-vdW-DF2's harmonic vibrations. The crystal has no thermal expansion or disorder, which overstates the entropy of sublimation and the pressure. The gas is ideal, with one conformer and any mirror image. Above its melting point the real pressure is the liquid's, which is lower. In a check against measurements, rev-vdW-DF2 met our marks for enthalpies and temperatures, but missed our mark for changes between like compounds. They're mostly halides, carbonyls, cyclopentadienyls and β-diketonates, with no amide or alkoxide. Some vibrations, single points and gases' shapes were redone after its first scores. On 69 measured crystals the enthalpy's mean error was 13% in rev-vdW-DF2, 13% in r²SCAN-D4, 19% in r²SCAN+rVV10 and 11% in PBE0-D4, with biases of +8%, +3%, +17% and +3%. Part of that is the measurements', as two of one compound differ by 13% on average, in the 39 that have several. In rev-vdW-DF2 the change between 92 like pairs was off by 14 kJ/mol (81% of its mean size), with the right sign in 40 of the 53 changes of 10 kJ/mol or more. On 29, the kelvins at which a measured pressure is reached were off by 8%, 12%, 8% and 12%, in that order of methods, and the pressures by a mean 1.0, 1.6, 1.0 and 1.7 powers of ten. For the 16 metal-organics, hypothetical packings included, log10 of the calculated pressure over the measured one averaged +1.2, +1.9, +0.1 and +2.4, and 9 M(acac)3's entropies of sublimation were 12 to 20% too high, which r²SCAN+rVV10's high enthalpies offset. Hypothetical packings were off by 24% in 25 enthalpies and 15% in 6 temperatures, in rev-vdW-DF2. The worst temperature, ZrBr4's, was off by -44%."], "members": [{"member": "Cu(S2CNMe2)2 in C2/c, COD 2221156", "note": "Free Cu(S2CNMe2)2 has 1 mode under 15 cm⁻¹ in size. Unless it's only a group's turning, such a mode swings too far in the harmonic model, and each may overstate the pressure two to four times.", "rev-vdW-DF2": 502.0, "r²SCAN-D4": 473.0, "r²SCAN+rVV10": 516.0, "PBE0-D4": 488.0}, {"member": "Cd(S2CNMe2)2 in Pccn, COD 2227642", "note": "Its crystal is joined without end, and has no separate molecules. The series' name and static energies go by its monomer. Free Cd(S2CNMe2)2 has 2 modes under 15 cm⁻¹ in size. Unless it's only a group's turning, such a mode swings too far in the harmonic model, and each may overstate the pressure two to four times.", "rev-vdW-DF2": 573.0, "r²SCAN-D4": 552.0, "r²SCAN+rVV10": 608.0, "PBE0-D4": 568.0}, {"member": "Hg(S2CNMe2)2 in C2/c, COD 7204897", "note": "In the gas Hg–S is over 6% from the crystal's length, so the molecule's own bonding changes as it leaves. Free Hg(S2CNMe2)2 has 2 modes under 15 cm⁻¹ in size. Unless it's only a group's turning, such a mode swings too far in the harmonic model, and each may overstate the pressure two to four times.", "rev-vdW-DF2": 500.0, "r²SCAN-D4": 473.0, "r²SCAN+rVV10": 523.0, "PBE0-D4": 484.0}], "agreement": {"margin": 5.0, "all methods": {"on_each_member's_sign": {"agree": 3, "disagree": 0}, "on_each_pair's_order": {"agree": 2, "disagree": 0, "too_close_to_tell": 1}}, "r²SCAN-D4 against rev-vdW-DF2": {"on_each_member's_sign": {"agree": 3, "disagree": 0}, "on_each_pair's_order": {"agree": 2, "disagree": 0, "too_close_to_tell": 1}, "mean_difference": -25.7, "mean_absolute_difference_as_percent_of_the_mean_size": 4.9, "mean_absolute_difference_in_changes_between_members_as_percent_of_their_mean_size": 11.0}, "r²SCAN+rVV10 against rev-vdW-DF2": {"on_each_member's_sign": {"agree": 3, "disagree": 0}, "on_each_pair's_order": {"agree": 2, "disagree": 0, "too_close_to_tell": 1}, "mean_difference": 24.0, "mean_absolute_difference_as_percent_of_the_mean_size": 4.6, "mean_absolute_difference_in_changes_between_members_as_percent_of_their_mean_size": 28.8}, "PBE0-D4 against rev-vdW-DF2": {"on_each_member's_sign": {"agree": 3, "disagree": 0}, "on_each_pair's_order": {"agree": 2, "disagree": 0, "too_close_to_tell": 1}, "mean_difference": -11.7, "mean_absolute_difference_as_percent_of_the_mean_size": 2.2, "mean_absolute_difference_in_changes_between_members_as_percent_of_their_mean_size": 15.1}}}]}